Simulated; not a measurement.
{"property": "formation energy and charge levels of a defect in a 2D semiconductor or insulator", "host": "monolayer SnSe₂ (1T)", "formula": "SnSe2", "defect": "Si on a site of Sn beside a vacancy on a site of Se", "symbol": "Si_Sn–v_Se", "series": ["Atoms on a site of Sn, beside a vacancy on a site of Se, in monolayer SnSe₂, with what is put in changing", "Monolayers with Si on the site of a cation beside a vacancy on the site of an anion, with the host changing"], "method": "Plane-wave PAW DFT in our DFT code, on a free-standing monolayer that repeats only in its plane, with no symmetry and no vibrations. r²SCAN+rVV10 made 81 rough relaxations in a cell of 36 sites at one k-point, from different sites, remade bonds, random moves and net spins, and from the lowest neutral shapes among 120 relaxations in a learned potential. The search had no starts from the learned potential PET-MAD. In 3,051 other cases its starts gave a neutral form over 0.1 eV (4% of a typical gap) below the other first starts' in 1.0%, and such a form of another defect in 2.4%. That test covered only neutral states. r²SCAN+rVV10 relaxed the lowest few at each charge in the main cell of 108 sites at Γ, and HSE06, which has no dispersion here, relaxed the lowest few of those, and each charge's shape at the next. r²SCAN+rVV10 also tried HSE06's lowest. rev-vdW-DF2 relaxed only r²SCAN+rVV10's lowest, or failing that HSE06's. Each of these three functionals has its own lattice, which is held. Forces were brought under 0.025 eV/Å. The charges from −2 to +2 were tried. The screened hybrid is a single point on HSE06's structure. It is r²SCAN with a share of exact exchange that follows the sheet's calculated screening, from 10% at short range to 100% at long range. Spin–orbit coupling is only in the values that name it, which are single points with any moment along the normal. Each listed charge's lowest state in the main cell was tested by our DFT code's search for lower electronic states. A charged cell is corrected to a lone defect by our own form of the dielectric-slab correction (after Komsa and others, Phys. Rev. X 4, 031044), with r²SCAN+rVV10's static polarisabilities and the far atoms' potentials.", "lab_check_and_known_error": "This kind missed its lab check for levels, sites and ionisation energies, and passed it for the type of doping. The levels were measured by tunnelling in Mo and W dichalcogenides on substrates, while these sheets are free, and are themselves uncertain by 0.1 to 0.35 eV. With spin–orbit shifts added, HSE06's one-electron levels missed 21 measured depths by 0.30 eV on average (14% of the gap, against a mark of 10%), mostly by being shallower, and ordered 87% of clearly different pairs rightly. Its charge transition levels missed 12 by 0.29 eV (15%), the screened hybrid's by 0.27 (14%), and both ordered only 55% rightly. HSE06 had the measured type of doping in 24 of 26 cases, and the site, shape or spin in 10 of 14, some of them measured on thicker crystals, and two hosts' ionisation energies missed by 3% on average. Before doubtful measurements were set aside those were 25 of 29, 10 of 15 and, for three hosts, 6%. No formation energy was checked against a measurement. In r²SCAN+rVV10, and mostly in Mo and W dichalcogenides, a cell about twice as large moved formation energies and levels by 0.02 eV on average (under 1% of the mean energy or gap), though a shallow carrier's can move by 0.2. In that functional VASP repeated 49 formation energies to 0.02 eV on average (0.7% of their mean size), and 99 levels to under 0.01 eV (0.3% of the gap). In 59 cases from across this kind, a search with three times the starts found an HSE06 state that was over 0.1 eV lower (4% of a typical gap) at 10 of 195 charges, by up to 0.85 eV, though at none in a Mo or W dichalcogenide.", "definitions": "A defect counts as named while its guests stay near their sites and no other atom leaves its own by most of a bond. Other defects of the same atoms, such as swaps, weren't searched in full. Charge transition levels are thermodynamic, between the lowest shapes and spins found at each charge, and include the weakly screened energy of charging a sheet in vacuum. Of the band gaps, only the screened hybrid's and G₀W₀'s have that energy too, so a level just beyond another method's edge (a negative depth) can be inside a free sheet's gap. The screened hybrid's depths can be a few tenths of an eV too large, as its gap is mostly wider than G₀W₀'s and lacks spin–orbit coupling. A substrate or a dielectric would narrow the gap, and make donors and acceptors shallower. A carrier spreads over the cell if its mean weight on the outer half of the atoms is over 60% of that on all. A charge that is only such a carrier isn't counted, and a method that doesn't hold a charge has no value for its levels. A defect that is positive at mid-gap acts as a donor, and one that is negative as an acceptor, while a neutral one may still be a deep trap. There two charges are given where a level lies within 0.1 eV, and a neutral defect's spread carrier counts as given up. The screening length is 2π times the in-plane polarisability. One-electron levels are Kohn–Sham eigenvalues above that method's valence band, aligned by the far atoms with no charge correction. They're among the ten bands on either side of the last filled one, less those that spread over the cell. Without spin or spin–orbit coupling each holds two electrons. HSE06's solid reservoirs have r²SCAN+rVV10's cells, which are scaled to its own minimum unless they hold layers, chains or molecules. In a limit that is rich in one of the host's elements, the monolayer sets the other's, and no further compound is considered. A method in which the monolayer is unstable against its elements has no such limits. Heights count from the bent sheet, and nearest atoms are in Å from the defect's middle, with z along the normal. Moments are Hirshfeld's. A small v is a vacancy.", "notes": ["Si_Sn–v_Se(+1) is counted, in r²SCAN+rVV10 and the runs that start from it, with another shape. There: One Si lies 0.19 Å along the normal and 0.34 Å sideways from a site of Sn, with 5 Se at 2.32, 2.43 (×2) and 2.48 (×2) Å. Around a taken site of Sn, Se–Se has closed from 3.82 to 3.31 Å and Se–Se has closed from 3.82 to 3.32 Å. A site of Se is empty, and around it Sn–Sn is 4.16 Å, against 3.82 Å in the perfect sheet. The two sites are 2.71 Å apart."], "host_values": {"lattice_constants_Å": {"HSE06": [3.823], "r²SCAN+rVV10": [3.815], "rev-vdW-DF2": [3.848]}, "bonds_in_HSE06_Å": {"Sn–Se": [2.7]}, "band_gap_eV": {"HSE06": 1.52, "screened hybrid": 2.36, "r²SCAN+rVV10": 1.1, "rev-vdW-DF2": 0.71, "r²SCAN+rVV10 with spin–orbit coupling": 1.08, "G₀W₀ from r²SCAN, on HSE06's structure": 2.19}, "valence_band_from_the_vacuum_eV": {"HSE06": -6.58, "screened hybrid": -7.05, "r²SCAN+rVV10": -6.34, "rev-vdW-DF2": -6.17, "r²SCAN+rVV10 with spin–orbit coupling": -6.29}, "static_screening_length_in_r²SCAN+rVV10_Å": 57.8, "carriers_trapped_by_the_perfect_sheet": {"about": "In the same cells and methods, the sheet with no defect was searched for a pair of holes or of electrons that traps itself, from joined atoms and broken bonds, and in HSE06 for a single carrier, from a few distortions. A positive depth means that they are lower trapped than in the band, and a negative one that the state is metastable. No barrier to trapping was calculated, and none of this was checked against a measurement.", "states": [{"carriers": "two holes", "structure_in_HSE06": "Of the host's atoms, these have drawn together: Se–Se from 3.82 to 2.39 Å. Of the host's atoms, these have drawn apart: Se–Sn from 2.70 to 3.85 Å (×2). The sheet bends by 0.2 Å across the cell.", "transition": "(+2/0)", "above_the_valence_band_eV": {"HSE06": -0.08, "screened hybrid": 0.24, "r²SCAN+rVV10": -0.44}}]}, "formation_energy_eV_per_formula_unit": {"HSE06": -1.22, "r²SCAN+rVV10": -1.11, "rev-vdW-DF2": -0.81}}, "formation_energy_when_neutral_eV": {"caution": "Some of these results are doubtful; see the notes after them.", "from diamond-structure Si, α-Sn and solid Se (P3_121)": {"HSE06": 1.39, "r²SCAN+rVV10": 1.68, "rev-vdW-DF2": 1.01}, "on the two limits": "They are lower bounds, since a guest's own compounds with the host's elements may form first, which can raise them by several eV.", "Sn-rich, with Si from diamond-structure Si": {"HSE06": 0.78, "r²SCAN+rVV10": 1.12, "rev-vdW-DF2": 0.61}, "Se-rich, with Si from diamond-structure Si": {"HSE06": 0.17, "r²SCAN+rVV10": 0.56, "rev-vdW-DF2": 0.2}, "notes_on_the_results": {"caution": ["The defect overlaps its images, so this value depends on the cell's size. In r²SCAN+rVV10 it moves by +0.12 eV from Γ to the zone's boundary."]}}, "energy_to_part_it_into_its_two_neutral_defects_eV": {"HSE06": 0.37, "r²SCAN+rVV10": 0.35, "rev-vdW-DF2": 0.31}, "charge_with_the_Fermi_level_at_mid_gap": {"HSE06": "+1 or 0", "screened hybrid": "+1 or 0", "r²SCAN+rVV10": "+1 or 0", "rev-vdW-DF2": "+1 or 0"}, "charges_stable_within_the_gap": {"HSE06": [2, 1, 0], "screened hybrid": [2, 1, 0, -1]}, "charge_transition_levels": [{"transition": "(+2/+1)", "caution": "Some of these results are doubtful; see the notes after them.", "from_the_vacuum_eV": {"HSE06": -6.04, "screened hybrid": -6.13, "r²SCAN+rVV10": -6.18, "rev-vdW-DF2": -6.38, "r²SCAN+rVV10 with spin–orbit coupling": -6.16}, "above_the_valence_band_eV": {"HSE06": 0.54, "screened hybrid": 0.92, "r²SCAN+rVV10": 0.16, "rev-vdW-DF2": -0.21, "r²SCAN+rVV10 with spin–orbit coupling": 0.13}, "below_the_conduction_band_eV": {"HSE06": 0.98, "screened hybrid": 1.44, "r²SCAN+rVV10": 0.95, "rev-vdW-DF2": 0.92, "r²SCAN+rVV10 with spin–orbit coupling": 0.95}, "notes_on_the_results": {"caution": ["The defect overlaps its images, so this value depends on the cell's size. In r²SCAN+rVV10 it moves by +0.13 eV from Γ to the zone's boundary. In rev-vdW-DF2 a carrier spreads over the cell, unlike in HSE06. At the charge +1, r²SCAN+rVV10 has another shape or spin than HSE06, and rev-vdW-DF2 starts from that."]}}, {"transition": "(+1/0)", "caution": "Some of these results are doubtful; see the notes after them.", "from_the_vacuum_eV": {"HSE06": -5.79, "screened hybrid": -5.83, "r²SCAN+rVV10": -5.73, "rev-vdW-DF2": -5.83, "r²SCAN+rVV10 with spin–orbit coupling": -5.72}, "above_the_valence_band_eV": {"HSE06": 0.79, "screened hybrid": 1.22, "r²SCAN+rVV10": 0.6, "rev-vdW-DF2": 0.34, "r²SCAN+rVV10 with spin–orbit coupling": 0.57}, "below_the_conduction_band_eV": {"HSE06": 0.74, "screened hybrid": 1.14, "r²SCAN+rVV10": 0.5, "rev-vdW-DF2": 0.37, "r²SCAN+rVV10 with spin–orbit coupling": 0.51}, "notes_on_the_results": {"caution": ["In rev-vdW-DF2 a carrier spreads over the cell, unlike in HSE06. At the charge +1, r²SCAN+rVV10 has another shape or spin than HSE06, and rev-vdW-DF2 starts from that."]}}, {"transition": "(0/-1)", "from_the_vacuum_eV": {"HSE06": -4.83, "screened hybrid": -4.9}, "above_the_valence_band_eV": {"HSE06": 1.74, "screened hybrid": 2.15}, "below_the_conduction_band_eV": {"HSE06": -0.22, "screened hybrid": 0.21}}, {"transition": "(-1/-2)", "from_the_vacuum_eV": {"HSE06": -4.49, "screened hybrid": -4.51}, "above_the_valence_band_eV": {"HSE06": 2.09, "screened hybrid": 2.54}, "below_the_conduction_band_eV": {"HSE06": -0.57, "screened hybrid": -0.18}}], "agreement_of_the_methods": "HSE06, r²SCAN+rVV10 and rev-vdW-DF2 agree on the sign of the formation energy from the elements, and span 0.67 eV, or 40% of the largest. HSE06, screened hybrid, r²SCAN+rVV10 and rev-vdW-DF2 agree on its charge at mid-gap, though a level lies close to there. From the vacuum, the 4 functionals' (+2/+1) levels span 0.34 eV, or 22% of HSE06's gap. From the vacuum, the 4 functionals' (+1/0) levels span 0.10 eV, or 7% of HSE06's gap. From the vacuum, the 2 functionals' (0/-1) levels span 0.07 eV, or 5% of HSE06's gap. From the vacuum, the 2 functionals' (-1/-2) levels span 0.02 eV, or 1% of HSE06's gap.", "states": [{"charge": 2, "method": "HSE06", "net_spin_μB": 0, "structure": "One Si lies 0.17 Å along the normal and 0.35 Å sideways from a site of Sn, with 5 Se at 2.31, 2.43 (×2) and 2.48 (×2) Å. Around a taken site of Sn, Se–Se has closed from 3.82 to 3.34 Å and Se–Se has closed from 3.82 to 3.35 Å. A site of Se is empty, and around it Sn–Sn is 4.21 Å, against 3.82 Å in the perfect sheet. The two sites are 2.71 Å apart.", "Bader_charges_e": ["Si +1.92"], "one_electron_levels_in_the_gap_eV": {"HSE06": [], "r²SCAN+rVV10 with spin–orbit coupling": []}, "charge_correction_eV": 2.17, "nearest_atoms": ["Si 0.00 -1.28 -0.20", "Se 0.00 -3.08 -1.66", "Se 1.67 0.10 -1.40", "Se -1.67 0.10 -1.40", "Se 1.68 -1.94 1.43", "Se -1.68 -1.94 1.43", "Sn 2.11 2.49 -0.23", "Sn -2.11 2.49 -0.23", "Sn 1.92 -4.28 -0.03", "Sn -1.92 -4.28 -0.03", "Se 3.74 1.31 1.50", "Se -3.74 1.31 1.50", "Se -1.90 4.50 1.48", "Se 1.90 4.50 1.48", "Sn 3.79 -0.95 0.02", "Sn -3.79 -0.95 0.02", "Se 0.00 3.44 -1.57"], "next_states_found": [{"higher_by_eV": {"HSE06": 0.02}, "net_spin_μB": 0, "structure": "One Si lies 0.72 Å along the normal and 0.45 Å sideways from a site of Sn, with 4 Se at 2.27 and 2.31 (×3) Å. From it, that site's other neighbours are 1 Se at 3.72 Å. A site of Se is empty, and around it Sn–Sn is 4.23 Å, against 3.82 Å in the perfect sheet. The two sites are 2.70 Å apart. The sheet bends by 0.4 Å across the cell."}]}, {"charge": 1, "method": "HSE06", "net_spin_μB": 1, "structure": "One Si lies 0.76 Å along the normal and 0.47 Å sideways from a site of Sn, with 4 Se at 2.28 (×2) and 2.31 (×2) Å. From it, that site's other neighbours are 1 Se at 3.70 Å. A site of Se is empty, and around it Sn–Sn is 4.05 Å, against 3.82 Å in the perfect sheet. The two sites are 2.71 Å apart. The sheet bends by 0.2 Å across the cell.", "largest_moments_μB": ["Sn 0.26", "Se 0.18", "Se 0.16", "Se 0.10", "Se 0.09"], "Bader_charges_e": ["Si +2.19"], "one_electron_levels_in_the_gap_eV": {"HSE06": ["0.06: up, filled, 92% on Se, 8% on Sn", "0.78: up, filled, 67% on Se, 32% on Sn", "0.08: down, filled, 92% on Se, 7% on Sn"], "r²SCAN+rVV10 with spin–orbit coupling": ["0.86: filled"]}, "charge_correction_eV": 0.55, "nearest_atoms": ["Si 0.21 -1.20 -0.83", "Se 1.31 -1.77 1.13", "Se -1.76 -0.05 -1.25", "Se 1.78 0.02 -1.96", "Se -0.26 -3.22 -1.78", "Sn 1.80 2.37 -0.15", "Se -2.20 -2.25 1.77", "Sn -2.25 2.42 -0.21", "Sn 3.63 -0.97 -0.19", "Sn 1.67 -4.34 -0.18", "Se -3.87 1.26 1.56", "Se -2.08 4.43 1.50", "Sn -4.01 -1.13 0.32", "Sn -2.21 -4.30 0.19", "Se 1.72 4.53 1.51", "Se 3.66 1.16 1.44", "Se -0.28 3.43 -1.65", "Se 3.61 -3.23 -1.66"], "next_states_found": [{"higher_by_eV": {"HSE06": 0.01}, "net_spin_μB": 1, "structure": "One Si lies 0.17 Å along the normal and 0.35 Å sideways from a site of Sn, with 5 Se at 2.31, 2.42 (×2) and 2.47 (×2) Å. Around a taken site of Sn, Se–Se has closed from 3.82 to 3.29 Å and Se–Se has closed from 3.82 to 3.31 Å. A site of Se is empty, and around it Sn–Sn is 4.19 Å, against 3.82 Å in the perfect sheet. The two sites are 2.71 Å apart."}]}, {"charge": 0, "method": "HSE06", "net_spin_μB": 0, "structure": "One Si lies 0.81 Å along the normal and 0.50 Å sideways from a site of Sn, with 4 Se at 2.26, 2.30 and 2.32 (×2) Å. From it, that site's other neighbours are 1 Se at 3.74 Å. A site of Se is empty, and around it Sn–Sn is 3.85 Å, against 3.82 Å in the perfect sheet. The two sites are 2.70 Å apart. Of the host's atoms, these have drawn apart: Se–Sn from 2.70 to 3.19 Å.", "Bader_charges_e": ["Si +2.19"], "one_electron_levels_in_the_gap_eV": {"HSE06": ["0.10: filled, 92% on Se, 8% on Sn", "0.57: filled, 71% on Se, 28% on Sn"], "r²SCAN+rVV10 with spin–orbit coupling": ["0.13 (×2): filled", "0.52 (×2): filled"]}, "nearest_atoms": ["Si 0.23 -1.20 -0.87", "Se 1.27 -1.79 1.12", "Se -1.74 -0.04 -1.29", "Se 1.81 -0.04 -1.98", "Se -0.28 -3.25 -1.78", "Sn 1.59 2.24 0.25", "Se -2.23 -2.25 1.74", "Sn -2.22 2.47 -0.29", "Sn 3.62 -0.94 -0.16", "Sn 1.67 -4.32 -0.17", "Se -3.84 1.27 1.48", "Sn -3.98 -1.11 0.23", "Se -2.13 4.45 1.49", "Sn -2.20 -4.28 0.14", "Se 1.66 4.66 1.66", "Se -0.32 3.53 -1.68", "Se 3.61 -3.22 -1.63", "Se 3.79 1.05 1.60"], "next_states_found": [{"higher_by_eV": {"HSE06": 0.08}, "net_spin_μB": 0, "structure": "One Si lies 0.27 Å along the normal and 0.40 Å sideways from a site of Sn, with 5 Se at 2.32 (×2), 2.40, 2.49 and 2.61 Å. Around a taken site of Sn, Se–Se has closed from 3.82 to 3.32 Å and Se–Se has closed from 3.82 to 3.36 Å. A site of Se is empty, and around it Sn–Sn is 3.93 Å, against 3.82 Å in the perfect sheet. The two sites are 2.71 Å apart. The sheet bends by 0.3 Å across the cell."}, {"higher_by_eV": {"HSE06": 0.36}, "net_spin_μB": 2, "structure": "One Si lies 0.77 Å along the normal and 0.46 Å sideways from a site of Sn, with 4 Se at 2.28 (×2) and 2.31 (×2) Å. From it, that site's other neighbours are 1 Se at 3.71 Å. A site of Se is empty, and around it Sn–Sn is 4.00 Å, against 3.82 Å in the perfect sheet. The two sites are 2.71 Å apart. The sheet bends by 0.3 Å across the cell."}]}, {"charge": -1, "method": "HSE06", "net_spin_μB": 1, "structure": "One Si lies 0.84 Å along the normal and 0.48 Å sideways from a site of Sn, with 4 Se at 2.26, 2.29 (×2) and 2.33 Å. From it, that site's other neighbours are 1 Se at 3.73 Å. A site of Se is empty, and around it Sn–Sn is 3.62 Å, against 3.82 Å in the perfect sheet. The two sites are 2.71 Å apart. Of the host's atoms, these have drawn apart: Se–Sn from 2.70 to 3.19 Å. The sheet bends by 0.2 Å across the cell.", "largest_moments_μB": ["Sn 0.21", "Se 0.15", "Se 0.13", "Se 0.10", "Se 0.08"], "Bader_charges_e": ["Si +2.20"], "one_electron_levels_in_the_gap_eV": {"HSE06": ["0.13: up, filled, 92% on Se, 8% on Sn", "0.61: up, filled, 71% on Se, 28% on Sn", "1.10: up, filled, 67% on Se, 32% on Sn", "0.13: down, filled, 92% on Se, 8% on Sn", "0.65: down, filled, 71% on Se, 28% on Sn"]}, "charge_correction_eV": 0.53, "nearest_atoms": ["Si -0.20 -1.23 -0.93", "Se -1.28 -1.78 1.06", "Se 1.75 -0.10 -1.35", "Se -1.79 -0.06 -2.05", "Se 0.25 -3.30 -1.80", "Sn -1.54 2.30 0.09", "Sn 2.07 2.47 -0.13", "Se 2.18 -2.24 1.75", "Sn -3.61 -0.92 -0.22", "Sn -1.69 -4.31 -0.18", "Sn 3.92 -1.05 0.25", "Se 3.93 1.24 1.61", "Sn 2.17 -4.27 0.14", "Se 2.10 4.62 1.57", "Se -1.68 4.66 1.61", "Se -3.76 1.07 1.52", "Se -3.64 -3.21 -1.67", "Se 0.27 3.66 -1.75"]}, {"charge": -2, "method": "HSE06", "net_spin_μB": 0, "structure": "One Si lies 0.88 Å along the normal and 0.44 Å sideways from a site of Sn, with 4 Se at 2.27 (×2), 2.30 and 2.34 Å. From it, that site's other neighbours are 1 Se at 3.74 Å. A site of Se is empty, and around it Sn–Sn is 3.40 Å, against 3.82 Å in the perfect sheet. The two sites are 2.70 Å apart. Of the host's atoms, these have drawn apart: Se–Sn from 2.70 to 3.20 Å. The sheet bends by 0.3 Å across the cell.", "Bader_charges_e": ["Si +2.21"], "one_electron_levels_in_the_gap_eV": {"HSE06": ["0.14: filled, 92% on Se, 8% on Sn", "0.20: filled, 91% on Se, 8% on Sn", "0.70: filled, 72% on Se, 27% on Sn", "0.92: filled, 68% on Se, 31% on Sn"], "r²SCAN+rVV10 with spin–orbit coupling": ["0.08 (×2): filled", "0.16 (×2): filled", "0.62 (×2): filled", "0.83 (×2): filled"]}, "charge_correction_eV": 2.17, "nearest_atoms": ["Si -0.17 -1.24 -0.96", "Se -1.30 -1.78 1.02", "Se 1.77 -0.12 -1.34", "Se -1.76 -0.11 -2.12", "Se 0.24 -3.34 -1.81", "Sn 1.84 2.40 0.33", "Sn -1.54 2.36 -0.09", "Se 2.14 -2.27 1.80", "Sn -1.71 -4.30 -0.21", "Sn -3.61 -0.90 -0.29", "Sn 3.86 -1.02 0.31", "Sn 2.15 -4.26 0.15", "Se -1.73 4.64 1.57", "Se 4.05 1.12 1.86", "Se -3.78 1.08 1.44", "Se 2.04 4.85 1.77", "Se -3.65 -3.21 -1.72", "Se 0.28 3.74 -1.71"]}], "lowest_neutral_shapes_of_the_search": [{"method": "r²SCAN+rVV10, roughly, in the small cell", "above_the_lowest_eV": 0.0, "net_spin_μB": 0, "structure": "One Si lies 0.85 Å along the normal and 0.49 Å sideways from a site of Sn, with 4 Se at 2.26, 2.30, 2.32 and 2.34 Å. From it, that site's other neighbours are 1 Se at 3.73 Å. A site of Se is empty, and around it Sn–Sn is 3.76 Å, against 3.82 Å in the perfect sheet. The two sites are 2.71 Å apart. Of the host's atoms, these have drawn apart: Se–Sn from 2.71 to 3.20 Å. The sheet bends by 0.2 Å across the cell."}, {"method": "r²SCAN+rVV10, roughly, in the small cell", "above_the_lowest_eV": 0.08, "net_spin_μB": 0, "structure": "One Si lies 0.32 Å along the normal and 0.36 Å sideways from a site of Sn, with 5 Se at 2.33, 2.36, 2.45 and 2.52 (×2) Å. Around a taken site of Sn, Se–Se has closed from 3.82 to 3.33 Å. A site of Se is empty, and around it Sn–Sn is 3.85 Å, against 3.82 Å in the perfect sheet. The two sites are 2.71 Å apart. The sheet bends by 0.2 Å across the cell."}, {"method": "r²SCAN+rVV10, roughly, in the small cell", "above_the_lowest_eV": 0.14, "net_spin_μB": 0, "structure": "One Si lies 0.08 Å along the normal and 0.65 Å sideways from a site of Sn, with 4 Se at 2.29, 2.31, 2.33 and 2.35 Å. From it, that site's other neighbours are 1 Se at 3.34 Å. A site of Se is empty, and around it Sn–Sn is 4.01 Å, against 3.82 Å in the perfect sheet. The two sites are 2.71 Å apart. The sheet bends by 0.3 Å across the cell."}], "run_times": ["r²SCAN+rVV10 single point in our DFT code (36 atoms): 18 s on 4 vCPUs (AMD EPYC).", "r²SCAN+rVV10 rough relaxations of the search, up to eight in turn, in our DFT code, 15 runs (35 atoms): 81 to 1,029 s each on 4 vCPUs (AMD EPYC 9755).", "relaxations with a learned potential, and not DFT (35 atoms): 10 s on one shared H100.", "r²SCAN+rVV10 single point in our DFT code, 6 runs (107 to 108 atoms): 45 to 247 s each on 16 vCPUs (AMD EPYC, AMD EPYC 9755).", "r²SCAN+rVV10 relaxation in our DFT code, 15 runs (107 atoms): 202 to 1,026 s each on 16 vCPUs (AMD EPYC 9755).", "HSE06 single point in our DFT code (108 atoms): 14 s on one H200.", "HSE06 relaxation in our DFT code, 16 runs (107 atoms): 14 to 35 s each on one H100.", "HSE06 search for a lower electronic state in our DFT code, 8 runs (107 atoms): 33 to 48 s each on one H100.", "r²SCAN+rVV10 search for a lower electronic state in our DFT code, 7 runs (107 atoms): 306 to 535 s each on 16 vCPUs (AMD EPYC 9755).", "screened hybrid single point in our DFT code (108 atoms): 36 s on one H200.", "screened hybrid single point with a search for a lower electronic state in our DFT code, 5 runs (107 atoms): 47 to 109 s each on one H100.", "rev-vdW-DF2 single point in our DFT code (108 atoms): 47 s on 16 vCPUs (AMD EPYC).", "rev-vdW-DF2 relaxation with a search for a lower electronic state in our DFT code, 5 runs (107 atoms): 164 to 511 s each on 16 vCPUs (AMD EPYC 9755).", "r²SCAN+rVV10 spin–orbit single point in our DFT code (108 atoms): 14 s on one H200.", "r²SCAN+rVV10 spin–orbit single point with a search for a lower electronic state in our DFT code, 4 runs (107 atoms): 13 to 37 s each on one H100."]}